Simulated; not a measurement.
{"formula": "Mn3Ir5", "space_group": "Cmmm", "property": "Bader charges", "method": {"name": "r²SCAN, with Bader's analysis of the density", "program": "our DFT code", "known_error": "In our tests on over 100 crystals, our DFT code's and VASP's mean charges of an element differed by 0.01 e in the median, and by about 0.3 e at most, in perchlorates, where our DFT code's match a calculation with all the electrons."}, "notes": ["Sites are numbered by element in the order of the structure's list, and are given only where an element's atoms differ by 0.05 e or more.", "A Bader charge is not an oxidation state: in a salt it's usually smaller, and in an alloy it also counts how the atoms share the space.", "Our own script averages the atoms' charges, and gives any maximum of the density on a bond between two like atoms of a non-metal or metalloid to those atoms.", "Electrons between the atoms, as in an electride, count as an atom's unless the density has a maximum there.", "The values leave out spin–orbit coupling.", "The remaining notes are on the crystal's structure and ground state.", "r²SCAN can give a metal moments that are too large, or that the real one lacks, and can choose the wrong order.", "r²SCAN's large moments on Mn made several metals' volumes over 5% too large in our tests."], "values": {"mean_charges_e": {"Mn": 0.9, "Ir": -0.54}, "charges_of_unlike_sites_e": {"Mn1": 0.86, "Mn2": 0.92, "Ir1": -0.32, "Ir2": -0.58, "Ir3": -0.61}, "mean_basin_volumes_Å3": {"Mn": 9.5, "Ir": 16.3}}, "structure": {"cell": {"a": 7.438, "b": 7.696, "c": 3.849}, "sites": [["Mn", "2a", 0, 0, 0], ["Mn", "4j", 0, 0.2565, 0.5], ["Ir", "2b", 0.5, 0, 0], ["Ir", "4e", 0.25, 0.25, 0], ["Ir", "4h", 0.2467, 0, 0.5]], "relaxed_in": "r²SCAN", "starting_structure": "a calculated one from the Alexandria database"}, "ground_state": {"method": "r²SCAN", "program": "our DFT code", "energy_above_hull_meV_per_atom": 37, "magnetic_order": "ferrimagnetic"}, "run_times": {"this_property": ["Our DFT code, r²SCAN single point with Bader charges (8 atoms, 800 k-points, spin-polarised): 38 s on 16 vCPUs (Intel Xeon)."]}}